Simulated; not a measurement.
{"formula": "Pd6Au5As", "space_group": "Immm", "property": "relaxed structure and formation energy", "method": {"name": "r²SCAN", "program": "dft", "known_error": "On alloys and other crystals with few anions or none in our tests, it missed measured formation enthalpies by 0.05 eV per atom and volumes by 1.5% on average. Its competing phases and elements may have used any of our builds. Put on one zero, their energies agreed within 0.13 meV per atom in nine of ten, but about one magnetic run in fifty ended in another state."}, "notes": ["A learned potential took the relaxation's first steps, and DFT finished it. No distortion of lower symmetry was looked for, except any that an order of spins or orbitals brings, so the crystal may be unstable against one.", "The values with spin–orbit coupling rest on a further run, with no atom moved. All the others leave it out.", "The hull is built from a list of measured and predicted phases of these elements, in the same method. Most of those were relaxed by a learned potential and then loosely by DFT, which in a few left the potential's cell as it was.", "In our tests the cohesive energies of 22 transition metals missed by 0.4 eV per atom on average, and a compound carries its elements' errors in proportion.", "The states at the Fermi level are averaged over about 0.1 eV.", "A label such as Pd1 counts that element's sites, in the structure's order.", "The formation energy is relative to fcc Pd (ferromagnetic in r²SCAN, unlike the real metal; the moments lower that metal by about 10 meV per Pd atom), fcc Au and black As (not its usual form).", "Our list of phases has no other structure of this formula, so none was compared."], "values": {"formation_energy_eV_per_atom": -0.192, "energy_above_hull_meV_per_atom": 3, "cohesive_energy_eV_per_atom": 3.91, "band_gap_eV": 0.0, "states_at_fermi_level_per_eV_per_atom": 0.28, "unenhanced_sommerfeld_coefficient_mJ_per_K2_per_mol_of_atoms": 0.66, "density_g_per_cm3": 14.55, "volume_Å3_per_atom": 16.15, "magnetic_order": "none", "formation_energy_with_spin_orbit_eV_per_atom": -0.192, "band_gap_with_spin_orbit_eV": 0.0, "states_at_fermi_level_with_spin_orbit_per_eV_per_atom": 0.29, "dimensions_of_bonding": 3, "is_polar": false, "nearest_neighbours_Å": {"Pd–As": 2.48, "Pd–Au": 2.73}, "neighbours": {"Pd1": "2 As at 2.62 Å, 6 Au (2 at 2.84, 2 at 2.89 and 2 at 3.01 Å) and 5 Pd (1 at 2.89 and 4 at 2.91 Å)", "Pd2": "1 As at 2.48 Å, 7 Au at 2.73 to 2.93 Å and 2 Pd at 2.91 Å", "Au1": "8 Pd (4 at 2.75 and 4 at 3.01 Å) and 4 Au at 2.92 Å [cuboctahedron]", "Au2": "8 Pd (2 at 2.84, 2 at 2.90 and 4 at 2.93 Å) and 4 Au (2 at 2.87 and 2 at 2.92 Å) [distorted cuboctahedron]", "Au3": "8 Pd (2 at 2.73, 4 at 2.74 and 2 at 2.89 Å) and 2 Au at 2.87 Å", "As": "8 Pd (4 at 2.48 and 4 at 2.62 Å) [AsPd₈ cube]"}, "lowest_mixture_of_other_formulas": [{"formula": "Pd4Au7", "space_group": "P-1", "share_of_atoms": 0.642, "formation_energy_eV_per_atom": -0.107, "structure_is_by_analogy": true}, {"formula": "Pd3As", "space_group": "I-4", "share_of_atoms": 0.3, "formation_energy_eV_per_atom": -0.368, "structure_is_from": "the Materials Project"}, {"formula": "Pd5AuAs", "space_group": "P4/mmm", "share_of_atoms": 0.058, "formation_energy_eV_per_atom": -0.263, "structure_is_by_analogy": true}], "energy_above_that_mixture_meV_per_atom": 3}, "structure": {"cell": {"a": 4.359, "b": 7.034, "c": 12.641}, "sites": [["Pd", "4g", 0, 0.2943, 0], ["Pd", "8l", 0, 0.2212, 0.3477], ["Au", "2b", 0, 0.5, 0.5], ["Au", "4i", 0, 0, 0.1538], ["Au", "4j", 0.5, 0, 0.3021], ["As", "2c", 0.5, 0.5, 0]], "relaxed_in": "r²SCAN", "before_relaxation": {"source": "a calculated one from the Alexandria database", "space_group": "Immm", "cell": {"a": 4.397, "b": 7.111, "c": 12.741}, "sites": [["Pd", "4g", 0, 0.2937, 0], ["Pd", "8l", 0, 0.2218, 0.3473], ["Au", "2b", 0, 0.5, 0.5], ["Au", "4i", 0, 0, 0.1541], ["Au", "4j", 0.5, 0, 0.3035], ["As", "2c", 0.5, 0.5, 0]]}}, "notes_on_the_results": {"notes": ["The relaxed crystal is itself among the listed phases, one from Alexandria.", "No lower state came from starting with parallel spins."]}, "run_times": {"relaxation_and_ground_state": ["The learned potential PET-MAD, first guess at the structure, which DFT may not use (12 atoms): 12 s on 4 vCPUs (AMD EPYC).", "r²SCAN single point, 4 runs (12 atoms): from 15 s (48 k-points, spin-polarised) to 29 s (192 k-points, spin-polarised, light settings) on 4 vCPUs (AMD EPYC), summing to 88 s.", "r²SCAN single point (12 atoms, 480 k-points): 16 s on 16 vCPUs (AMD EPYC).", "r²SCAN relaxation, 2 runs (12 atoms, 5 steps): 11 s (192 k-points) and 21 s (480 k-points) on 16 vCPUs (AMD EPYC).", "r²SCAN single point with band energies (12 atoms, 240 k-points, bands at 193 k-points): 18 s on 16 vCPUs (AMD EPYC).", "r²SCAN single point with density of states (12 atoms, 135 k-points, 1,080-point k-mesh for the density of states): 15 s on 16 vCPUs (AMD EPYC).", "r²SCAN+SOC single point with density of states (12 atoms, 135 k-points, 1,080-point k-mesh for the density of states): 49 s on 16 vCPUs (AMD EPYC).", "Together these used 41 vCPU-minutes."]}}